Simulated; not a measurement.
{"formula": "Cs2Cd3Te4", "space_group": "Ibam", "property": "the gap and the moments in a hybrid functional", "method": {"name": "a hybrid functional, starting from the crystal as relaxed in r²SCAN+rVV10", "program": "dft", "settings": {"hybrid": "r2SCANh"}, "run_in": "r²SCANh", "as_run": ["The DFT code calculated the crystal as relaxed in r²SCAN+rVV10, with no atom moved, in r²SCANh, which has 10% exact exchange at every range, with the rest of exchange and correlation from r²SCAN."], "in_general": "Bands and any moments are made self-consistent in the hybrid from the ground state's magnetic order, with atoms held and without spin–orbit coupling. The less a crystal screens, the more exact exchange it needs. In our tests against 125 nonmagnetic solids' measured gaps, HSE06 was mostly nearer where PBE0 gave under 5 eV, which averaged 0.5 too wide. PBE0 was nearer above. Beyond 6.5 eV both fell short. The DFT code gives the levels and the moments, and our own scripts find the band edges among them.", "caveats": ["Spin–orbit coupling, which is left out, may narrow this gap. In our tests on 257 tellurides, pooled over methods from PBE and r²SCAN to hybrids and G₀W₀, it took 0.2 eV off the gap in the median, and up to 0.6."]}, "notes": ["The DFT code calculated the crystal as relaxed in r²SCAN+rVV10, with no atom moved, in r²SCANh, which has 10% exact exchange at every range, with the rest of exchange and correlation from r²SCAN."], "structure": {"cell": {"a": 6.716, "b": 13.124, "c": 15.493}, "sites": [["Cs", "8j", 0.2309, 0.3779, 0], ["Cd", "4a", 0, 0, 0.25], ["Cd", "8g", 0, 0.2719, 0.25], ["Te", "16k", 0.2267, 0.8699, 0.3595]], "relaxed_in": "r²SCAN+rVV10", "starting_structure": "a measured one from the Crystallography Open Database"}, "values": {"band_gap_by_r²SCANh_in_eV": 2.7}, "notes_on_the_results": {"notes": ["Band gap (r²SCANh): 2.70 eV, direct, at Γ. Spin–orbit coupling, which is left out, may narrow this gap. In our tests on 257 tellurides, pooled over methods from PBE and r²SCAN to hybrids and G₀W₀, it took 0.2 eV off the gap in the median, and up to 0.6. r²SCAN+rVV10's own gap is 2.17 eV, and direct."]}, "run_times": {"this_calculation": ["r²SCANh single point with band energies (18 atoms, 24 k-points, bands at 2 k-points): 43 s on 32 vCPUs (AMD EPYC)."]}}